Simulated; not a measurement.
{"formula": "SrCaMgSbAs", "space_group": "Cmc2_1", "property": "orbital make-up of the electronic states", "method": {"name": "r²SCAN+rVV10, with Löwdin's projections of the states", "program": "our DFT code", "known_error": "In our tests on 61 crystals, our DFT code and VASP agreed within 0.05 eV on a centre and 1 point on a share nine times in ten, but another choice of orbitals often changes a share by 10 to 60% of itself, and typically moves a centre by 0.1 eV, or by 0.3 for an early metal's d and 0.7 for a metal's p."}, "notes": ["Our DFT code projects the states on free atoms' orbitals, made orthogonal by Löwdin's method, and our own script averages over energy, so counts and shares are approximate.", "A shell's centre is the mean energy of the middle 80% of its filled states, over all its element's atoms, and its marks are the means around their 10% and 90% points. Its count includes its share of the bonds, so a formally empty shell has one too.", "Energies are from the valence-band top, and states are counted down to −17 eV. A shell may have gaps between its marks, so its centre is a mean and needn't be a level. Weight in a distant band can pull a mark far out, and the centre too.", "The shares of the highest filled and the lowest empty state are means over any states that are degenerate with them. Those within 0.3 eV can differ, since a flatter band nearby can outweigh that state.", "The rest of the states lies in shells that aren't named, such as most elements' outer s, or in no orbital, as between the atoms. Most metals' empty p shells aren't projected on, so their neighbours' counts and shares take in part of that weight.", "The empty d shells of Sr and Ca are projected on for the shares, and not for the counts.", "The d shells of Sr and Ca are wide enough to take in part of the neighbours' states, so their weight in the filled states can be too high.", "These states are calculated without spin–orbit coupling, which would split Sb 5p.", "The remaining notes are on the crystal's structure and ground state.", "Without spin–orbit coupling, a narrow gap in r²SCAN+rVV10 of a compound of Sb, Te, Hg or Tl can be too wide as well as too narrow."], "structure": {"cell": {"a": 4.539, "b": 17.746, "c": 7.073}, "sites": [["Sr", "4a", 0, 0.1913, 0], ["Ca", "4a", 0, 0.0207, 0.2808], ["Mg", "4a", 0, 0.4074, 0.1216], ["Sb", "4a", 0, 0.1713, 0.5107], ["As", "4a", 0, 0.4444, 0.4954]], "relaxed_in": "r²SCAN+rVV10", "starting_structure": "a calculated one from the Open Quantum Materials Database"}, "values": {"filled_shells": {"Sb 5s": {"electrons_per_atom": 1.8, "centre_eV": -8.72, "lower_mark_eV": -8.9, "upper_mark_eV": -7.4}, "Sb 5p": {"electrons_per_atom": 5.0, "centre_eV": -1.7, "lower_mark_eV": -3.2, "upper_mark_eV": -0.8}, "As 4s": {"electrons_per_atom": 1.8, "centre_eV": -10.07, "lower_mark_eV": -10.4, "upper_mark_eV": -8.6}, "As 4p": {"electrons_per_atom": 5.0, "centre_eV": -1.92, "lower_mark_eV": -3.5, "upper_mark_eV": -0.9}}, "shares_within_0.3_eV_of_the_valence_band_top_percent": {"As 4p": 47, "Sb 5p": 40, "Ca 3d": 6, "Sr 4d": 4, "the rest": 3}, "shares_within_0.3_eV_of_the_conduction_band_bottom_percent": {"Sr 4d": 40, "Ca 3d": 39, "As 4p": 2, "Sb 5p": 1, "the rest": 17}, "shares_of_the_highest_filled_state_percent": {"As 4p": 52, "Sb 5p": 38, "Ca 3d": 7, "Sr 4d": 1, "the rest": 3}, "shares_of_the_lowest_empty_state_percent": {"Sr 4d": 41, "Ca 3d": 40, "As 4p": 1, "the rest": 17}}, "ground_state": {"method": "r²SCAN+rVV10", "program": "our DFT code", "energy_above_hull_meV_per_atom": 0, "magnetic_order": "none"}, "run_times": {"this_property": ["Our DFT code, r²SCAN+rVV10 single point with density of states, 2 runs (10 atoms, 196 k-points, 1,352-point k-mesh for the density of states): 65 to 69 s each on 16 vCPUs (AMD EPYC).", "Of these, the runs added for the analysis of the shells (methods run: r²SCAN+rVV10) used 18 vCPU-minutes.", "Of these, the runs added for the analysis of the band edges (methods run: r²SCAN+rVV10) used 17 vCPU-minutes.", "A calculation may also rest on runs that weren't added for it."]}}